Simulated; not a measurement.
{"formula": "Mg2TiO4", "space_group": "P4_122", "property": "point defect", "of": {"defect": "Al on Ti's site"}, "method": {"name": "HSE06 supercell at one k-point, with the atoms held where r²SCAN left them after a search in PBEsol, and corrected for its size", "program": "VASP 6.6.1, with our DFT code for the band gap and the permittivities, and pydefect 0.10.1 for the correction", "known_error": "Only two deep acceptors' levels were checked, which were 0.06 and 0.13 eV deeper than measured."}, "notes": ["Charges from +1 to −1 were calculated, in a supercell of 112 atoms whose images lie 11.9 Å apart. There, at one mean-value k-point, away from Γ, VASP relaxed eight defect structures with PBEsol, and then, with r²SCAN, the best at each charge that the defect held. A relaxation stops, often at its first step in the second functional, once it is predicted to gain under 4 meV more in the first or 8 meV in the second, and that gain is counted. One that runs out of steps may have up to 50 meV left. The size correction (after Kumagai and Oba) uses a static permittivity of 13.0 to 18.7 by axis.", "This Al has no valence electron left to give once the defect's charge is −1, so at +1 the further holes are on the host's atoms, some of which may have formed a new bond. Only the nearest neighbours are listed, so longer bonds may be left out.", "In such a compound of Ti, HSE06's gap may be too wide as well as too narrow, and the levels' depths err with it.", "The remaining notes are on the crystal's structure and ground state.", "In a wide-gap oxide of Ti, V, Nb, Ta, Mo or W, the gap in r²SCAN is typically 0 to 15% below the measured edge of absorption, by our tests."], "values": {"host_band_gap_eV": 5.23, "stable_charges": [1, -1], "transition_levels": [{"charges": "+1/-1", "above_valence_band_eV": 1.2, "below_conduction_band_eV": 4.03}]}, "structure": {"cell": {"a": 5.978, "c": 8.396}, "sites": [["Mg", "4a", 0, 0.2485, 0], ["Mg", "4c", 0.2521, 0.2521, 0.375], ["Ti", "4b", 0.5, 0.2365, 0], ["O", "8d", 0.0266, 0.2627, 0.7523], ["O", "8d", 0.2607, 0.4831, 0.9834]], "relaxed_in": "r²SCAN", "starting_structure": "a calculated one from the Materials Cloud three-dimensional crystals database, as copied in the data set Massive Atomic Diversity"}, "ground_state": {"method": "r²SCAN", "program": "our DFT code", "energy_above_hull_meV_per_atom": 5, "magnetic_order": "none"}, "notes_on_the_results": {"notes": ["VASP then ran HSE06 on three of the defect's structures and on the perfect cell, with the atoms held. Those are the states that were stable in r²SCAN or might become so, and the hybrid hasn't tested any other charge. The valence-band top is the perfect cell's highest level, moved by r²SCAN's step from its k-point to the true top, and the gap of 5.2 eV is HSE06's by our DFT code.", "As the Fermi level rises through the gap, the defect's charge goes from +1 to −1. (+1/−1) lies 1.20 eV above the valence-band top and 4.03 eV below the conduction-band bottom. It takes more than one electron at once (negative U), and there the charge 0 lies 0.15 eV higher.", "Counting from the valence-band top, the study from r²SCAN's energies, in the same gap, has (+1/0) at 0.96 eV; (0/−1) at 1.20 eV.", "At a charge of −1, it has 6 O at 1.88 to 2.00 Å, where Ti had 6 O at 1.89 to 2.06 Å. At a charge of +1, it has 6 O at 1.81 to 1.97 Å, where Ti had 6 O at 1.89 to 2.06 Å, and lies 0.3 Å off the site."]}, "run_times": {"this_property": ["Our DFT code, r²SCAN single point (28 atoms, 36 k-points): 13 s on 4 vCPUs (AMD EPYC).", "Our DFT code, HSE06 single point (28 atoms, 32 k-points): 52 s on 16 vCPUs (AMD EPYC).", "Our DFT code, r²SCAN single point with band energies (28 atoms, 64 k-points, bands at 4 k-points): 22 s on 4 vCPUs (AMD EPYC).", "Our DFT code, r²SCAN DFPT Γ-point phonons, permittivity and Born charges with their ground state (28 atoms, 36 k-points, further k-points of its own for the field's response): 76 s on 16 vCPUs (AMD EPYC).", "pydefect, finite-size charge corrections, 9 runs: 2 to 3 s each on 4 vCPUs, summing to 23 s.", "Its runs, timed or not, include those on the perfect crystal, and the semilocal search for the defect's structures."]}}